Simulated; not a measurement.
{"formula": "TlMgVCl6", "space_group": "C2/c", "property": "effective masses", "method": {"name": "r²SCAN+U+rVV10 without spin–orbit coupling or phonons, as the bare bands' conductivity masses, averaged over each edge's carriers at 300 K", "program": "The DFT code and BoltzTraP2 26.3.1"}, "notes": ["A carrier's mass is the harmonic mean over directions.", "The distance to the next band is the least at one k-point, among the states within 0.1 eV of the edge.", "A density-of-states mass is that of one band with both spins which would hold as many carriers.", "The moments are held in their order, which a real crystal may have lost at 300 K. Another order, even of nearly the same energy, can halve or double a heavy mass.", "These masses can depend strongly on the U, and with the same U two codes differed by a quarter in one of our tests. Real carriers in such a crystal may hop as small polarons, which are left out.", "Coordinates of k are in the reciprocal axes of the conventional cell.", "The remaining notes are on the crystal's structure and ground state.", "In our tests on five chlorides and bromides, the gap in r²SCAN with a U was up to 1.5 eV too narrow.", "r²SCAN+U+rVV10 can choose the wrong magnetic order, or give one to a crystal that really has none.", "With a U, an order of the d orbitals can distort a crystal far more than it really does."], "caution": "Some of these results are doubtful; see the notes after them.", "values": {"electron_mass_mₑ": 3.9, "electron_masses_by_direction_mₑ": {"at 21° from [101]": 2.3, "along b": 5.4, "at 19° from [10−1]": 6.4}, "electron_density_of_states_mass_mₑ": 2.0, "effective_density_of_conduction_states_at_300_K_per_cm3": 7.1e+19, "conduction_bottom_at": "zone-boundary point k = (0, 1, 0)", "distance_to_the_next_conduction_band_of_its_spin_eV": 0.0, "distance_to_the_conduction_bottom_of_the_other_spin_eV": 1.21, "hole_mass_mₑ": 5.1, "hole_masses_by_direction_mₑ": {"along b": 3.9, "at 12° from [10−1]": 4.2, "at 29° from [101]": 11}, "hole_density_of_states_mass_mₑ": 4.0, "effective_density_of_valence_states_at_300_K_per_cm3": 2e+20, "valence_top_at": "zone-boundary point k = (0.5, 0.5, 0)", "distance_to_the_next_valence_band_of_its_spin_eV": 0.0, "distance_to_the_valence_top_of_the_other_spin_eV": 0.3}, "structure": {"cell": {"a": 6.36, "b": 10.989, "c": 13.83, "beta": 90.59}, "sites": [["Tl", "4a", 0, 0, 0], ["Mg", "4e", 0, 0.3331, 0.25], ["V", "4e", 0, 0.668, 0.25], ["Cl", "8f", 0.1233, 0.4946, 0.8519], ["Cl", "8f", 0.1786, 0.1896, 0.8509], ["Cl", "8f", 0.1938, 0.182, 0.3501]], "relaxed_in": "r²SCAN+U+rVV10 (U = 1 eV on V)", "starting_structure": "a calculated one from the Alexandria database"}, "ground_state": {"method": "r²SCAN+U+rVV10", "program": "dft", "energy_above_hull_meV_per_atom": 27, "magnetic_order": "ferromagnetic", "kind_of_order_is_decided_in_this_method": false}, "notes_on_the_results": {"notes": ["HSE06 puts the valence top at Γ, so the holes' masses may differ from these.", "The gap of these bands, 1.36 eV, is well under HSE06's, 2.63, but HSE06 can overstate the gaps of such compounds, so either may be the nearer.", "The remaining notes are on the crystal's structure and ground state.", "The crystal's relaxation began in space group P-31c with 18 atoms in the primitive cell, and didn't keep that symmetry.", "The magnetic order is undecided, since the lowest states are too close to rank with confidence.", "The gap depends on the order: in r²SCAN+U+rVV10 and on the same k-points, another state, with opposed spins and no net moment, has a gap that is 0.16 eV wider."], "on_the_method": {"known_error": "We have no test on magnets or on bands as narrow as its electrons' and holes', whose masses depend strongly on the functional and the U, and whose real carriers often hop as small polarons."}}, "run_times": {"this_property": ["r²SCAN+U+rVV10 single point with band energies, 5 runs (18 atoms, 96 k-points, spin-polarised): from 30 s (bands at 39 k-points) to 2.2 min (bands at 320 k-points) on 16 vCPUs, summing to 7.8 min.", "BoltzTraP2, band interpolation and Boltzmann transport (18 atoms, 8 bands, 527 irreducible k-points): 4 s on 4 vCPUs (AMD EPYC).", "Together these used 2.1 vCPU-hours."]}}